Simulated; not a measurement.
{"formula": "La2Zn", "space_group": "I4/mmm", "property": "magnetic moments under pressure", "method": {"name": "r²SCAN, from cells of slightly less and more volume with the shape and atoms relaxed, at 0 K", "program": "dft", "known_error": "In our tests of r²SCAN on three strongly magnetic metals, the net moment's fall with pressure was within 12% of the measured one in two of them, but three times too small in YFe₂, and in 29 crystals whose d ln m/d ln V was 1 or more, another meta-GGA found no magnetic order in half, and typically differed by a factor of two in the rest."}, "notes": ["The remaining notes are on the crystal's structure and ground state.", "r²SCAN can give a metal moments that are too large, or that the real one lacks, and can choose the wrong order."], "caution": "The crystal's structure or ground state is in some doubt; see the notes after the results.", "values": {"log_moment_slope_with_log_volume": 0.63, "hydrostatic_bulk_modulus_GPa": 36.0}, "structure": {"cell": {"a": 3.835, "c": 12.378}, "sites": [["La", "4e", 0, 0, 0.3584], ["Zn", "2a", 0, 0, 0]], "relaxed_in": "r²SCAN", "starting_structure": "a calculated one from the Alexandria database"}, "ground_state": {"method": "r²SCAN", "program": "dft", "energy_above_hull_meV_per_atom": 0, "magnetic_order": "ferromagnetic", "kind_of_order_is_decided_in_this_method": false}, "notes_on_the_results": {"notes": ["With 2% less and more volume (steps of 0.02 in ln V), and the shape and atoms relaxed, in the same magnetic order, the pressure changes by +0.74 and −0.70 GPa, which is a bulk modulus of 36.0 GPa. Each 1% of volume changes a by 0.28% and c by 0.45%.", "The integral of the spin density's size, which is 0.43 μB per atom, changes by −1.37% when squeezed and by +1.14% when stretched, so d ln m/d ln V is 0.63. The net moment changes by −0.012 and +0.012 μB per formula unit.", "The remaining notes are on the crystal's structure and ground state.", "Learned potentials relaxed some other structures of this formula and put them higher, and DFT didn't calculate them, so one may still be lower."]}, "run_times": {"this_property": ["r²SCAN relaxation in a fixed cell, 5 runs (3 atoms, 2,304 k-points, spin-polarised): from 11 s (1 step) to 17 s (3 steps) on 16 vCPUs (AMD EPYC), summing to 71 s."]}}